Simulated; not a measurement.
{"formula": "CrRh", "space_group": "Cmmm", "property": "magnetic ordering temperature, exchange couplings and magnons", "method": {"name": "r²SCAN linear response, with a classical Monte Carlo", "program": "The DFT code and UppASD 6.0.2"}, "notes": ["These values belong to the calculated collinear order, which may well not be the real one, and another order would have others.", "The spins are turned slightly, with all the electrons free to relax, and the energy is mapped on E = −Σ J e·e over pairs of unit vectors, so a positive J favours parallel spins.", "The Curie–Weiss temperature is much rougher than an ordering temperature, and can have the wrong sign where couplings compete.", "A coupling's neighbours are the number of such pairs that an atom of its first site has, on average.", "The remaining notes are on the crystal's structure and ground state.", "r²SCAN can give a metal moments that are too large, or that the real one lacks, and can choose the wrong order.", "r²SCAN's large moments on Cr made several metals' volumes over 5% too large in our tests."], "caution": "Some of these results are doubtful; see the notes after them.", "values": {"neel_temperature_K": 1020, "mean_field_temperature_K": 1590, "curie_weiss_temperature_K": -1560, "model_keeps_the_order": true, "magnon_bandwidth_meV": 355, "fastest_magnon_speed_km_per_s": 79, "mean_spins_with_what_they_induce_μB": {"Cr": 2.56}, "chief_couplings": [{"pair": "Cr–Cr", "distance_Å": 2.45, "neighbours": 1, "spins": "opposed", "J_meV": -179.2}, {"pair": "Cr–Cr", "distance_Å": 2.76, "neighbours": 2, "spins": "opposed", "J_meV": -64.6}, {"pair": "Cr–Cr", "distance_Å": 3.36, "neighbours": 2, "spins": "parallel", "J_meV": -3.1}, {"pair": "Cr–Cr", "distance_Å": 3.44, "neighbours": 1, "spins": "opposed", "J_meV": -20.5}, {"pair": "Cr–Cr", "distance_Å": 3.69, "neighbours": 2, "spins": "parallel", "J_meV": -9.9}, {"pair": "Cr–Cr", "distance_Å": 4.35, "neighbours": 4, "spins": "opposed", "J_meV": -8.4}, {"pair": "Cr–Cr", "distance_Å": 4.41, "neighbours": 2, "spins": "parallel", "J_meV": -9.3}, {"pair": "Cr–Cr", "distance_Å": 4.44, "neighbours": 4, "spins": "opposed", "J_meV": -14.9}, {"pair": "Cr–Cr", "distance_Å": 5.23, "neighbours": 8, "spins": "parallel", "J_meV": 8.1}]}, "structure": {"cell": {"a": 5.892, "b": 6.646, "c": 2.758}, "sites": [["Cr", "4g", 0.2082, 0, 0], ["Rh", "4j", 0, 0.289, 0.5]], "relaxed_in": "r²SCAN", "starting_structure": "a calculated one from the Alexandria database"}, "ground_state": {"method": "r²SCAN", "program": "dft", "energy_above_hull_meV_per_atom": null, "magnetic_order": "antiferromagnetic"}, "notes_on_the_results": {"notes": ["In this calculation it is a metal.", "All of one atom's couplings add up to: Cr +410 meV. In such a sum each counts as positive where it favours this order. The model fades them out between 12 and 24 Å, and each sum is of the faded ones, though the chief couplings are given whole. In the model, parallel spins lie 407 meV per spin above this order, with the structure held.", "In the model this order is stable against every small turn, so no spiral, canting or other order lies lower.", "The magnons are from linear spin-wave theory without anisotropy. The long waves' speed in the slowest direction couldn't be settled. The higher magnons would be broadened by the electrons' spin flips.", "The response is on a k-mesh of 864 points, with a smearing of 0.1 eV.", "A metal's distant couplings converge slowly. In our test on 142 metals of up to 16 atoms, by the force theorem, a k-mesh 1.5 times as fine, with the couplings faded out by 36 Å, changed the mean-field temperature by a median 1%. It changed those stiffnesses and magnon speeds that we would give as values by a median 3%, and one in ten by over 14%, and it reversed the order's stability against small turns in 9 of the metals."]}, "run_times": {"this_property": ["r²SCAN single point (8 atoms, 5×5×5 k-mesh, spin-polarised, light settings): 9 s on 4 vCPUs (Intel Xeon).", "r²SCAN single point with exchange couplings (8 atoms, 864 k-points, spin-polarised): 17 min on 8 vCPUs (Intel Xeon).", "UppASD, classical Heisenberg Monte Carlo temperature scan with the model's ground state and spin waves (4 spins and 4,284 couplings per cell, supercells of some thousands of spins): 8.5 min on 4 vCPUs (AMD EPYC).", "Together these used 2.9 vCPU-hours."]}}